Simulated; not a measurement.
{"formula": "Sr5Ge3F", "space_group": "I4/mcm", "property": "orbital make-up of the electronic states", "method": {"name": "r²SCAN, with Löwdin's projections of the states", "program": "our DFT code", "known_error": "In our tests on 61 crystals, our DFT code and VASP agreed within 0.05 eV on a centre and 1 point on a share nine times in ten, but another choice of orbitals often changes a share by 10 to 60% of itself, and typically moves a centre by 0.1 eV, or by 0.3 for an early metal's d and 0.7 for a metal's p."}, "notes": ["Our DFT code projects the states on free atoms' orbitals, made orthogonal by Löwdin's method, and our own script averages over energy, so counts and shares are approximate.", "A shell's centre is the mean energy of the middle 80% of its filled states, over all its element's atoms, and its marks are the means around their 10% and 90% points. Its count includes its share of the bonds, so a formally empty shell has one too.", "What a shell has below the lowest energy that is counted, as in the 2s bands of N, O and F, is left out, so its count can be short.", "Energies are from the Fermi level, and states are counted down to −12 eV, or −17 for Ge 4s. A shell may have gaps between its marks, so its centre is a mean and needn't be a level. Weight in a distant band can pull a mark far out, and the centre too.", "Densities of states are of both spins, and are converged to about 5%, except beside narrow peaks and in dips. Those at the Fermi level are averaged over about 0.1 eV, so beside a steep edge they take in its tail.", "The rest of the states lies in shells that aren't named, such as most elements' outer s, or in no orbital, as between the atoms. Most metals' empty p shells aren't projected on, so their neighbours' counts and shares take in part of that weight.", "The empty d shell of Sr is projected on for the shares, and not for the counts.", "The d shell of Sr is wide enough to take in part of the neighbours' states, so its weight at the Fermi level can be too high."], "caution": "The crystal's structure or ground state is in some doubt; see the notes after the results.", "structure": {"cell": {"a": 8.142, "c": 15.67}, "sites": [["Sr", "4c", 0, 0, 0], ["Sr", "16l", 0.1666, 0.6666, 0.15], ["Ge", "4a", 0, 0, 0.25], ["Ge", "8h", 0.3891, 0.8891, 0], ["F", "4b", 0, 0.5, 0.25]], "relaxed_in": "r²SCAN", "starting_structure": "a calculated one from the Alexandria database"}, "values": {"filled_shells": {"Ge 4s": {"electrons_per_atom": 1.7, "centre_eV": -7.35, "lower_mark_eV": -9.0, "upper_mark_eV": -5.7}, "Ge 4p": {"electrons_per_atom": 4.0, "centre_eV": -1.11, "lower_mark_eV": -2.6, "upper_mark_eV": -0.2}, "F 2p": {"electrons_per_atom": 5.8, "centre_eV": -6.97, "lower_mark_eV": -7.1, "upper_mark_eV": -6.8}}, "states_at_the_fermi_level_per_eV_per_atom": 0.44, "mean_states_per_eV_per_atom_in_ranges_from_the_fermi_level": {"−1.5 to 0 eV": 0.74, "−0.3 to 0 eV": 0.76, "0 to 0.3 eV": 0.28, "0 to 1.5 eV": 0.13}, "shares_at_the_fermi_level_percent": {"Ge 4p": 60, "Sr 4d": 36, "the rest": 4}, "states_at_the_fermi_level_per_eV_per_atom_of_its_element": {"Sr 4d": 0.29, "Ge 4s": 0.002, "Ge 4p": 0.79, "F 2p": 0.008}}, "ground_state": {"method": "r²SCAN", "program": "our DFT code", "energy_above_hull_meV_per_atom": 2, "magnetic_order": "ferromagnetic"}, "notes_on_the_results": {"notes": ["Within 1.5 eV of the Fermi level the density of states, per eV and atom and averaged over about 0.1 eV, is highest (1.11) at −0.55 eV. It stays above half of that from −1.13 to −0.03 eV. Unaveraged, it is under 0.002, as in a gap or a very light band, from about +0.58 to +1.23 eV.", "The remaining notes are on the crystal's structure and ground state.", "DFT often gives a metal weak moments that the real one lacks, so this one's may not be real."]}, "run_times": {"this_property": ["Our DFT code, r²SCAN single point with density of states, 2 runs (18 atoms, 5×5×5 k-mesh, 9×9×9 k-mesh for the density of states, spin-polarised): 76 s to 1.7 min each on 16 vCPUs (AMD EPYC).", "Of these, the runs added for the analysis of the shells (methods run: r²SCAN) used 20 vCPU-minutes.", "Of these, the runs added for the analysis of the Fermi level (methods run: r²SCAN) used 27 vCPU-minutes.", "A calculation may also rest on runs that weren't added for it."]}}